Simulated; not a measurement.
{"formula": "BaNi2Ge2", "space_group": "Pnma", "property": "dilute substitutional solute", "of": {"solute": "As"}, "method": {"name": "r²SCAN supercell, relaxed in a fixed cell and corrected for its strain", "program": "dft", "known_error": "In pure non-magnetic metals, plain r²SCAN missed 22 measured heats of solution by 0.13 eV on average and up to 0.5, 32 changes of volume by 0.6 Å³ and up to 3.8, with transition metals' the worst, and 18 bindings with a vacancy by 0.07 eV and up to 0.2, and all three heats at saturation were 0.3 to 0.7 eV too high; no compound was checked."}, "notes": ["One atom of As took the place of one of Ge or Ni or Ba in a supercell of 60 atoms that repeats every 9.3 Å, and the atoms were relaxed in the fixed cell. Each of three unlike sites was calculated."], "structure": {"cell": {"a": 8.301, "b": 11.578, "c": 4.265}, "sites": [["Ba", "4c", 0.1407, 0.25, 0.2429], ["Ni", "8d", 0.1451, 0.5018, 0.8468], ["Ge", "8d", 0.0988, 0.5774, 0.3376]], "relaxed_in": "r²SCAN", "starting_structure": "a calculated one from the Open Quantum Materials Database"}, "values": {"replaces": "Ge", "heat_of_solution_from_its_element_eV": -1.52, "chemical_potential_of_the_replaced_atom_for_that_heat_from_its_element_eV": -0.98, "heat_of_solution_at_saturation_eV": 0.31, "change_of_volume_Å3_per_solute_atom": -0.6}, "ground_state": {"method": "r²SCAN", "program": "dft", "energy_above_hull_meV_per_atom": 0, "magnetic_order": "none"}, "notes_on_the_results": {"notes": ["Its heat of solution on Ge is −1.52 eV, counted from black As (space group Cmce, not its usual form), so dissolving it gives off heat. That is for the growth of the host that favours the solute most, with a chemical potential, counted from the element at 0 K, of −0.98 eV for Ge, in equilibrium with elemental Ni and solid BaNiGe. The heat would be 0.89 eV on Ni and 1.54 eV on Ba, in the growth that favours each. So those differences needn't be site preferences. The As prefers the site of Ge to that of Ni by 2.78 eV where the host is grown poorest in Ge, and the site of Ge to that of Ni by 1.60 eV where it is poorest in Ni or Ba. At saturation the heat on Ge is 0.31 eV, with chemical potentials, counted from the elements at 0 K, of −1.15 eV for As and −0.30 eV for Ge, in equilibrium with solid Ba₅As₄ (structure by analogy) and solid Ni₅Ge₃ from the Materials Project. That heat depends on how stable solid Ba₅As₄ really is, for which only a predicted structure was used. The higher the heat at saturation, the less dissolves.", "With the As on Ge, relaxing moves the nearest atoms: 4 Ni by 0.03 Å inwards. The As ends 0.07 Å off the site, and as nearest neighbours has 4 Ni at 2.29 to 2.37 Å. By the cell's stress and the host's bulk modulus, each atom of As would shrink the crystal by 0.6 Å³, or 3% of a mean atom's volume. This state has no moments, and no run started with one on the solute.", "On Ni the As would change the volume by +7.6 Å³, and has 3 Ni at 2.43 to 3.30 Å and 4 Ge at 2.45 to 2.64 Å. On Ba it would change the volume by +0.1 Å³, ends 1.31 Å off the site, and has 2 Ge at 2.50 Å.", "No site between the atoms was calculated. Each cell was relaxed again after the As had been pushed 0.3 Å off its place, so that no symmetry could hold it. That gained no more than 0.02 eV. A lower form may still have been missed. Zero-point motion and the entropy of vibrations are left out."]}, "run_times": {"this_property": ["Choice of a supercell: 3 s on 16 vCPUs (AMD EPYC).", "r²SCAN single point, 9 runs: from 89 s (60 atoms, 16 k-points, spin-polarised) to 6.2 min (60 atoms, 120 k-points) on 16 vCPUs (AMD EPYC), summing to 27 min.", "r²SCAN relaxation in a fixed cell, 9 runs (60 atoms, 16 k-points): from 51 s (4 steps) to 2.7 min (5 steps) on 16 vCPUs (AMD EPYC), summing to 13 min.", "Together these used 11 vCPU-hours.", "Its runs, timed or not, include those on the perfect crystal, but not any shared ones behind its elements' energies and its competing phases."]}}